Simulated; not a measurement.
{"formula": "NdScSb", "space_group": "I4/mmm", "property": "surface energy and work function", "of": {"face": "(1 0 1)", "terminations": ["Sb, with Sc at 0.54 Å beneath it as cut", "Nd, with Sc at 0.75 Å beneath it as cut"]}, "method": {"name": "r²SCAN+rVV10 on a slab", "program": "our DFT code", "known_error": "In our r²SCAN tests on four faces of Fe and Ni, work functions were 0.25 to 1.0 eV too low, and Fe's mean surface energy matched measurement; other magnets' are untested."}, "notes": ["The slab was started in the crystal's magnetic order, and no other was tried at the face.", "The surface stress is rough: in our test on one face of a metal, it went from 0.8 to 1.9 N/m with the mesh and the thickness.", "The moments are sizes, for each element's outermost atoms, however deep those lie. Each is within a sphere whose radius is about 0.4 of its atom's shortest bond, so a change in that bond at the face changes the value by that alone.", "The slab's two sides differ, so its energy and stress are their means, and any pair of numbers is in the order of the terminations.", "The slab is bare and stoichiometric. A learned potential (PET-OMat) chose its cut and starting positions, from which r²SCAN+rVV10 relaxed it, with its middle held. A reconstruction may have been missed, and no other thickness was tried.", "The values leave out spin–orbit coupling.", "The remaining notes are on the crystal's structure and ground state.", "Nd is calculated as trivalent, with its 4f electrons held in the core, so their moment and levels are left out. Its PAW file is pslibrary's, regenerated with an added f projector that was set by agreement with VASP.", "The ground state's values with spin–orbit coupling are our DFT code's without it, plus the changes that VASP finds in r²SCAN, since our DFT code can't add it with our PAW files that hold 4f electrons in the core.", "r²SCAN+rVV10 can give a metal moments that are too large, or that the real one lacks, and can choose the wrong order."], "structure": {"cell": {"a": 4.453, "c": 16.477}, "sites": [["Nd", "4e", 0, 0, 0.1754], ["Sc", "4c", 0, 0.5, 0], ["Sb", "4e", 0, 0, 0.3735]], "relaxed_in": "r²SCAN+rVV10", "starting_structure": "a calculated one from the Materials Project", "slab": {"atoms": 36, "thickness_A": 12.9, "surface_cell": {"a": 4.45, "b": 17.07, "gamma": 90.0}}}, "values": {"mean_surface_energy_J_per_m2": 1.31, "work_function_eV": [3.97, 3.2], "mean_tensile_surface_stress_averaged_over_directions_N_per_m": 1.3, "outer_atoms_move_out_from_slab_middle_A": [{"Sb": -0.1}, {"Nd": -0.16}], "moment_within_spheres_of_topmost_atoms_μB": [{"Sc": 0.04}, {"Sc": 0.71}], "their_moment_within_spheres_in_the_crystal_μB": [{"Sc": 0.52}, {"Sc": 0.52}]}, "ground_state": {"method": "r²SCAN+rVV10", "program": "our DFT code", "energy_above_hull_meV_per_atom": 0, "magnetic_order_without_4f_moments": "antiferromagnetic"}, "notes_on_the_results": {"notes": ["The cut breaks 13.2 Nd–Sb (3.25 to 3.27 Å), 5.3 Nd–Nd (4.00 Å), 5.3 Nd–Sc (3.65 Å), 5.3 Sc–Sb (3.05 Å) and 5.3 Sc–Sc (3.15 Å) bonds per nm², for the two new faces together.", "Another cut of this face gives 1.33 J/m², as the mean of its two sides.", "Another cut of this face gives 1.34 J/m²."]}, "run_times": {"this_property": ["The learned potential PET-OMat, first guess at the structure, which DFT may not use (12 atoms): 9 s on 4 vCPUs (Intel Xeon).", "The learned potential PET-OMat, screening and relaxations of candidate slabs, 3 runs (at most 96 atoms): from 43 s (1 face) to 2.2 min (12 faces) on 16 vCPUs (AMD EPYC), summing to 3.7 min.", "Our DFT code, r²SCAN+rVV10 relaxation in a fixed cell, 6 runs (spin-polarised, cell with vacuum): from 35 s (12 atoms, 81 k-points, 4 steps) to 12 min (36 atoms, 27 k-points, 8 steps) on 16 vCPUs (AMD EPYC), summing to 41 min.", "Our DFT code, r²SCAN+rVV10 single point, 9 runs (spin-polarised): from 26 s (12 atoms, 676 k-points) to 25 min (36 atoms, 52 k-points, cell with vacuum) on 16 vCPUs (AMD EPYC), summing to 72 min.", "Together these used 31 vCPU-hours.", "These runs were for 6 cuts of its faces together."]}}